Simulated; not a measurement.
{"formula": "NiAl", "space_group": "Pm-3m", "property": "lattice thermal conductivity", "of": {"temperature_K": 300}, "method": {"name": "the phonons' Boltzmann equation with three-phonon, four-phonon and isotope scattering but none by electrons, and wave-like tunnelling between branches, on forces from r²SCAN", "program": "The DFT code, phono3py 4.13 and FourPhonon 1.3, with our own scripts for the force constants", "known_error": "In our test on six metals, against the lattice's part in published calculations that have the electrons' scattering, three came within 15% and three were about 2 to 4 times too high, and four carbides and nitrides that we checked for their high values were 4 to 9 times too high."}, "notes": ["The conductivity is a mean over directions, for the perfect lattice as it is at 0 K, whether or not that survives to this temperature.", "The force constants were fitted to the forces in 72 randomly displaced supercells, without the long-range forces of Born charges, which need a gap.", "In r²SCAN the crystal has no gap, or one of under 0.1 eV. Heat that electrons carry, which is most of a good metal's, is left out, and so is their scattering of phonons. In our test, InAs, InSb and black phosphorus, whose calculated gaps are under 0.1 eV, came within 13% of their measured conductivities. Cu, TiC and θ-TaN came within 15% of the lattice's part in published calculations that have that scattering, but W was 4 times as high. Al was about 2 to 3.5 times as high as published even without it.", "The strongest bonds set the cubic forces' share, which says little of a loosely held atom.", "The carriers' medians are weighted by the heat that each mode carries, and that of the free path needn't be the product of the other two. These medians follow whichever modes still carry the heat, so more scattering can raise them.", "Branches are counted from the lowest at each wavevector.", "The phonons' mesh has 9,261 wavevectors, and a listed mode's share of the heat is that of all its equivalent wavevectors together. The modes nearest Γ also stand for the longer waves that the mesh misses, so their shares, and those of the lowest frequencies, depend on the mesh.", "Tunnelling between branches is in the conductivity, and is left out of the shares of the heat and of the medians. Tunnelling isn't calculated again for any figure in grains, with one isotope or without four-phonon scattering.", "The grains' walls are taken to scatter every phonon.", "The heat capacity and the diffusivity too are the vibrations' alone.", "The supercells' electrons are smeared by 0.2 eV, which weakens any anomaly that comes from the Fermi surface.", "Wavevectors q are in the reciprocal axes of the conventional cell."], "caution": "The crystal's structure or ground state is in some doubt; see the notes after the results.", "values": {"conductivity_W_per_m_K": 19, "isotopically_pure_conductivity_W_per_m_K": 19, "conductivity_in_100_nm_grains_W_per_m_K": 12, "lattice_thermal_diffusivity_mm2_per_s": 5.9, "isochoric_heat_capacity_MJ_per_m3_K": 3.13, "heat_carriers": {"median_free_path_nm": 41, "median_speed_km_per_s": 3.8, "median_lifetime_ps": 11, "percent_of_heat_capacity_that_carries_half_the_heat": 1.9}, "frequency_below_which_heat_is_carried_cm-1": {"50%": 105, "90%": 168}, "percent_of_heat_by_frequency_cm-1": {"0 to 50": 16, "50 to 100": 30, "100 to 150": 38, "150 to 200": 10, "200 to 250": 0, "250 to 300": 2, "over 300": 5}, "percent_of_heat_by_branch": {"1": 35, "2": 23, "3": 36, "4": 3, "5": 2, "6": 2}, "modes_that_carry_the_most_heat": [{"branch": 3, "at": "q = (1/21, 0, 0)", "equivalent_wavevectors": 6, "frequency_cm-1": 37, "speed_km_per_s": 6.5, "lifetime_ps": 170, "percent_of_heat": 8.4}, {"branch": 3, "at": "q = (1/21, 1/21, 0)", "equivalent_wavevectors": 12, "frequency_cm-1": 58, "speed_km_per_s": 7.1, "lifetime_ps": 30, "percent_of_heat": 3.0}, {"branch": 3, "at": "q = (2/21, 0, 0)", "equivalent_wavevectors": 6, "frequency_cm-1": 72, "speed_km_per_s": 5.8, "lifetime_ps": 100, "percent_of_heat": 2.8}, {"branch": 3, "at": "q = (2/21, 1/21, 0)", "equivalent_wavevectors": 24, "frequency_cm-1": 86, "speed_km_per_s": 6.5, "lifetime_ps": 19, "percent_of_heat": 2.5}, {"branch": 3, "at": "q = (2/21, 1/21, 1/21)", "equivalent_wavevectors": 24, "frequency_cm-1": 97, "speed_km_per_s": 6.6, "lifetime_ps": 18, "percent_of_heat": 2.3}, {"branch": 3, "at": "q = (1/7, 1/21, 0)", "equivalent_wavevectors": 24, "frequency_cm-1": 113, "speed_km_per_s": 5.5, "lifetime_ps": 26, "percent_of_heat": 2.2}, {"branch": 3, "at": "q = (2/21, 2/21, 1/21)", "equivalent_wavevectors": 24, "frequency_cm-1": 118, "speed_km_per_s": 6.1, "lifetime_ps": 16, "percent_of_heat": 1.7}, {"branch": 1, "at": "q = (2/21, 1/21, 0)", "equivalent_wavevectors": 24, "frequency_cm-1": 45, "speed_km_per_s": 4.1, "lifetime_ps": 29, "percent_of_heat": 1.5}], "heat_capacity_weighted_anharmonic_linewidth_percent_of_frequency": 1.4, "cubic_forces_at_classical_thermal_displacements_percent_of_harmonic": 17, "four_phonon_percent_of_heat_carrying_phonons_scattering": 11, "tunnelling_percent_of_conductivity": 1}, "measured": ["Measured: thermal conductivity 76 W/(m K).", "Measured: thermal conductivity 76 W/(m K) (B2, 298 K).", "Measured: thermal conductivity 80 W/(m K)."], "structure": {"cell": {"a": 2.863}, "sites": [["Ni", "1a", 0, 0, 0], ["Al", "1b", 0.5, 0.5, 0.5]], "relaxed_in": "r²SCAN", "starting_structure": "a measured one from the Crystallography Open Database"}, "ground_state": {"method": "r²SCAN", "program": "dft", "energy_above_hull_meV_per_atom": 0, "magnetic_order": "none"}, "notes_on_the_results": {"notes": ["The conductivity would be 13% higher without four-phonon scattering, and 1% lower in the relaxation-time approximation.", "Our own correction for the longest sound waves, which phono3py's mesh samples poorly, gives 7% of the conductivity.", "A separate calculation of its harmonic spectrum, by frozen waves, found no imaginary mode at its own wavevectors.", "The remaining notes are on the crystal's structure and ground state.", "Learned potentials relaxed some other structures of this formula and put them higher, and DFT didn't calculate them, so one may still be lower."]}, "run_times": {"this_property": ["Drawing of randomly displaced supercells: 1 s on 4 vCPUs (Intel Xeon).", "r²SCAN single point, 62 runs: from 13 s (24 atoms, 60 k-points) to 77 s (30 atoms, 120 k-points) on 16 vCPUs, summing to 29 min.", "r²SCAN single point, 14 runs: from 27 s (18 atoms, 81 k-points) to 72 s (20 atoms, 4×4×4 k-mesh) on 4 vCPUs, summing to 11 min.", "phono3py and FourPhonon, phonon Boltzmann transport with three-phonon scattering and randomly sampled four-phonon processes, after a fit of force constants to given forces (2 atoms, 9,261 three-phonon q-points): 3.0 min on 16 vCPUs (AMD EPYC).", "Together these used 9.3 vCPU-hours."]}}